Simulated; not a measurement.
{"formula": "CrNi2Pd", "space_group": "P4/mmm", "property": "Bader charges", "method": {"name": "r²SCAN, with Bader's analysis of the density", "program": "our DFT code", "known_error": "In our tests on over 100 crystals, our DFT code's and VASP's mean charges of an element differed by 0.01 e in the median, and by about 0.3 e at most, in perchlorates, where our DFT code's match a calculation with all the electrons."}, "notes": ["A Bader charge is not an oxidation state: in a salt it's usually smaller, and in an alloy it also counts how the atoms share the space.", "Our own script averages the atoms' charges, and gives any maximum of the density on a bond between two like atoms of a non-metal or metalloid to those atoms.", "Electrons between the atoms, as in an electride, count as an atom's unless the density has a maximum there.", "The remaining notes are on the crystal's structure and ground state.", "r²SCAN puts the magnetic metals Cr, Fe and Co too low in energy beside many of their compounds, so one that has been made can seem unstable, most of all where that element is among its competing phases.", "r²SCAN can give a metal moments that are too large, or that the real one lacks, and can choose the wrong order."], "values": {"mean_charges_e": {"Cr": 0.67, "Ni": -0.21, "Pd": -0.25}, "mean_basin_volumes_Å3": {"Cr": 10.6, "Ni": 12.0, "Pd": 14.6}}, "structure": {"cell": {"a": 2.595, "c": 7.298}, "sites": [["Cr", "1a", 0, 0, 0], ["Ni", "2h", 0.5, 0.5, 0.2411], ["Pd", "1b", 0, 0, 0.5]], "relaxed_in": "r²SCAN", "starting_structure": "a calculated one from the Alexandria database"}, "ground_state": {"method": "r²SCAN", "program": "our DFT code", "energy_above_hull_meV_per_atom": 98, "magnetic_order": "ferrimagnetic"}, "run_times": {"this_property": ["Our DFT code, r²SCAN single point with Bader charges (8 atoms, 1,125 k-points, spin-polarised): 2.5 min on 4 vCPUs (Intel Xeon)."]}}